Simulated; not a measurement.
{"formula": "Bi2OSe2", "space_group": "P4/nmm", "property": "band gap", "method": {"name": "HSE06, without phonons or spin–orbit coupling, but for the values that name the coupling", "program": "dft", "known_error": "In our tests on 56 compounds of Tl, Pb or Bi, HSE06 without spin–orbit coupling missed the measured gap by 0.5 eV on average, and was usually too wide."}, "notes": ["HSE06's band edges were sought on its k-mesh, at points where the ground state's bands lie at or near their edges, and where its own levels pointed to a narrower gap. So a place that symmetry doesn't fix is usually taken from those bands, and is only rough.", "The change that spin–orbit coupling makes to the gap is from HSE06 made self-consistent with it.", "The gap with the coupling is the one to compare with measurement.", "In our tests on 16 gaps under 4 eV, HSE06 with the coupling was 0.2 eV narrower than measured on average, and it can be 1 eV narrower in an ionic crystal.", "Coordinates of k are in the reciprocal axes of the conventional cell.", "The remaining notes are on the crystal's structure and ground state.", "The ground state's two gaps alone don't show whether spin–orbit coupling has inverted the bands."], "caution": "Some of these results are doubtful; see the notes after them.", "values": {"band_gap_eV": 1.1, "gap_type": "indirect, but nearly direct", "valence_top_at": "near k = (0.47, 0, 0.5)", "conduction_bottom_at": "near k = (0.46, 0, 0)", "least_direct_gap_eV": 1.11, "least_direct_gap_at": "near k = (0.47, 0, 0.5)", "band_gap_with_spin_orbit_eV": 0.46, "gap_type_with_spin_orbit": "direct, or nearly so", "least_direct_gap_with_spin_orbit_eV": 0.46}, "structure": {"origin_choice": 2, "cell": {"a": 4.04, "c": 14.621}, "sites": [["Bi", "2c", 0.25, 0.25, 0.0835], ["Bi", "2c", 0.25, 0.25, 0.6365], ["O", "2a", 0.75, 0.25, 0], ["Se", "2c", 0.25, 0.25, 0.3999], ["Se", "2c", 0.25, 0.25, 0.8168]], "relaxed_in": "r²SCAN+rVV10", "starting_structure": "a calculated one from the Materials Project"}, "ground_state": {"method": "r²SCAN+rVV10", "program": "dft", "energy_above_hull_meV_per_atom": 32, "band_gap_eV": 0.96, "band_gap_with_spin_orbit_eV": 0.38, "magnetic_order": "none"}, "notes_on_the_results": {"notes": ["At their nearest, the two edges' k-points lie 0.22 Å⁻¹ apart.", "In so narrow a gap the coupling may have inverted the bands, which this calculation doesn't check."]}, "run_times": {"this_property": ["HSE06 single point with band energies, 2 runs (10 atoms, bands at 3 k-points): 61 s (98 k-points) and 64 s (50 k-points) on 16 vCPUs.", "HSE06+SOC single point with band energies (10 atoms, 50 k-points, bands at 2 k-points): 4.5 min on 32 vCPUs (AMD EPYC).", "Together these used 3.0 vCPU-hours."]}}